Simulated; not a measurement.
{"formula": "Ba2PbCeO6", "space_group": "R-3", "property": "electric field gradients and quadrupole couplings", "method": {"name": "r²SCAN", "program": "dft", "known_error": "In our tests on 74 crystals, 83 quadrupole couplings of various elements lay typically 10% from the measured ones, and within 25% four times in five, though small ones can be far off."}, "notes": ["The gradients are for atoms at rest. Vzz is the tensor's principal value of largest size. A coupling is the size of eQVzz/h, for the isotope's tabulated quadrupole moment Q (Stone, IAEA, INDC(NDS)-0833, 2021).", "Spin–orbit coupling is left out, which can move the gradients at and beside Pb and Ce. In our tests it moved some heavy elements' by next to nothing, and Bi's in Bi₂Se₃ by over half.", "We haven't compared a gradient at Pb with measurement, so the known error doesn't cover it.", "The remaining notes are on the crystal's structure and ground state.", "The gap in r²SCAN is typically 20 to 30% too narrow, by our tests.", "With spin–orbit coupling a gap in r²SCAN is usually too narrow, so it needn't be nearer the real one than the gap without."], "caution": "The crystal's structure or ground state is in some doubt; see the notes after the results.", "values": {"sites": {"Ba": {"Vzz_1e21_V_per_m2": 5.32, "asymmetry": 0.0, "isotope": "137Ba", "quadrupole_coupling_size_MHz": 30.4, "highest_NQR_line_MHz": 15.2}, "Pb": {"Vzz_1e21_V_per_m2": 1.64, "asymmetry": 0.0}, "Ce": {"Vzz_1e21_V_per_m2": 3.91, "asymmetry": 0.0}, "O": {"Vzz_1e21_V_per_m2": 6.09, "asymmetry": 0.17, "Vzz_axis": "towards a neighbouring Pb", "isotope": "17O", "quadrupole_coupling_size_MHz": 3.77, "highest_NQR_line_MHz": 1.12}}}, "structure": {"cell": {"a": 6.175, "c": 14.948}, "sites": [["Ba", "6c", 0, 0, 0.249], ["Pb", "3a", 0, 0, 0], ["Ce", "3b", 0, 0, 0.5], ["O", "18f", 0.0046, 0.447, 0.7496]], "relaxed_in": "r²SCAN", "starting_structure": "a calculated one from the Materials Project"}, "ground_state": {"method": "r²SCAN", "program": "dft", "energy_above_hull_meV_per_atom": 0, "magnetic_order": "none"}, "notes_on_the_results": {"notes": ["By Löwdin's projections, O's p orbital along the axis of Vzz holds 1.51 electrons, and the two across it 1.71 each on average. These counts move charge from anions to cations, so they compare only between sites with like neighbours, and to about 0.03 electron. In our tests an imbalance of under 0.2 electron followed the gradient poorly.", "The remaining notes are on the crystal's structure and ground state.", "Learned potentials relaxed some other structures of this formula and put them higher, and DFT didn't calculate them, so one may still be lower."]}, "run_times": {"this_property": ["r²SCAN single point with electric field gradients (10 atoms, 6×6×6 k-mesh): 10 s on 4 vCPUs (Intel Xeon).", "r²SCAN single point (10 atoms, 6×6×6 k-mesh): 11 s on 4 vCPUs (Intel Xeon).", "Together these used 84 vCPU-seconds."]}}